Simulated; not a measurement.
{"formula": "C8H10K2O10", "space_group": "P2_1/c", "property": "band gap", "method": {"name": "HSE06, without phonons or spin–orbit coupling, but for the values that name the coupling", "program": "dft"}, "notes": ["HSE06's band edges were sought on its k-mesh, at points where the ground state's bands lie at or near their edges, and where its own levels pointed to a narrower gap. So a place that symmetry doesn't fix is usually taken from those bands, and is only rough.", "Coordinates of k are in the reciprocal axes of the conventional cell."], "values": {"band_gap_eV": 6.27, "gap_type": "direct", "valence_top_at": "near k = (0.29, 0, −0.25)", "conduction_bottom_at": "near k = (0.29, 0, −0.25)", "least_direct_gap_eV": 6.27, "band_gap_with_spin_orbit_eV": 6.27}, "structure": {"cell": {"a": 6.106, "b": 15.3, "c": 7.574, "beta": 125.58}, "sites": [["K", "4e", 0.0025, 0.2078, 0.456], ["H", "4e", 0.1336, 0.0669, 0.2616], ["H", "4e", 0.3096, 0.0575, 0.0555], ["H", "4e", 0.3517, 0.0209, 0.6324], ["H", "4e", 0.4865, 0.1616, 0.384], ["H", "4e", 0.4748, 0.2609, 0.4214], ["C", "4e", 0.084, 0.0049, 0.176], ["C", "4e", 0.1524, 0.5727, 0.8235], ["C", "4e", 0.2008, 0.5023, 0.5381], ["C", "4e", 0.3788, 0.5802, 0.5881], ["O", "4e", 0.079, 0.6462, 0.7396], ["O", "4e", 0.291, 0.5612, 0.0296], ["O", "4e", 0.3161, 0.6405, 0.4604], ["O", "4e", 0.3631, 0.2107, 0.3375], ["O", "4e", 0.3894, 0.0799, 0.7199]], "relaxed_in": "r²SCAN+rVV10", "starting_structure": "a measured one from the Crystallography Open Database"}, "ground_state": {"method": "r²SCAN+rVV10", "program": "dft", "energy_above_hull_meV_per_atom": 117, "band_gap_eV": 4.89, "magnetic_order": "none"}, "notes_on_the_results": {"notes": ["Spin–orbit coupling doesn't change the gap in r²SCAN on this structure, and so is taken not to change HSE06's."], "on_the_method": {"known_error": "In our tests on 19 crystals other than halides to which it gave over 6 eV, HSE06 missed the measured gap, mostly an edge of absorption, by 0.65 eV on average, and was usually too narrow."}}, "run_times": {"this_property": ["HSE06 single point with band energies (60 atoms, 10 k-points, bands at 9 k-points): 37 s on 16 vCPUs (AMD EPYC).", "r²SCAN single point, 2 runs (60 atoms): 10 s (18 k-points) and 18 s (72 k-points) on 16 vCPUs (AMD EPYC).", "r²SCAN single point with band energies, 2 runs (60 atoms, 18 k-points): 12 s (bands at 12 k-points) and 23 s (bands at 56 k-points) on 16 vCPUs (AMD EPYC).", "r²SCAN+SOC single point with band energies (60 atoms, 18 k-points, with a search for the band edges over many further k-points): 47 s on 16 vCPUs (AMD EPYC).", "Together these used 39 vCPU-minutes.", "Of these, the runs added for a study of the band edges with spin–orbit coupling (methods run: r²SCAN, r²SCAN+SOC) used 29 vCPU-minutes.", "A calculation may also rest on runs that weren't added for it."]}}